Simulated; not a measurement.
{"formula": "Mg4IrAg2", "space_group": "R-3m", "property": "Bader charges", "method": {"name": "r²SCAN, with Bader's analysis of the density", "program": "our DFT code", "known_error": "In our tests on over 100 crystals, our DFT code's and VASP's mean charges of an element differed by 0.01 e in the median, and by about 0.3 e at most, in perchlorates, where our DFT code's match a calculation with all the electrons."}, "notes": ["Sites are numbered by element in the order of the structure's list, and are given only where an element's atoms differ by 0.05 e or more.", "A Bader charge is not an oxidation state: in a salt it's usually smaller, and in an alloy it also counts how the atoms share the space.", "Our own script averages the atoms' charges, and gives any maximum of the density on a bond between two like atoms of a non-metal or metalloid to those atoms.", "Electrons between the atoms, as in an electride, count as an atom's unless the density has a maximum there.", "The values leave out spin–orbit coupling."], "values": {"mean_charges_e": {"Mg": 1.52, "Ir": -2.52, "Ag": -1.79}, "charges_of_unlike_sites_e": {"Mg1": 1.48, "Mg2": 1.57}, "mean_basin_volumes_Å3": {"Mg": 6.9, "Ir": 32.7, "Ag": 35.3}}, "structure": {"cell": {"a": 4.517, "c": 22.212}, "sites": [["Mg", "6c", 0, 0, 0.125], ["Mg", "6c", 0, 0, 0.3741], ["Ir", "3a", 0, 0, 0], ["Ag", "6c", 0, 0, 0.2528]], "relaxed_in": "r²SCAN", "starting_structure": "a calculated one from the Alexandria database"}, "ground_state": {"method": "r²SCAN", "program": "our DFT code", "energy_above_hull_meV_per_atom": 73, "magnetic_order": "none"}, "run_times": {"this_property": ["Our DFT code, r²SCAN single point with Bader charges (7 atoms, 864 k-points): 15 s on 4 vCPUs (AMD EPYC)."]}}